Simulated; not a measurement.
{"formula": "Y3Mg2AgAu2In", "space_group": "Amm2", "property": "electric field gradients and quadrupole couplings", "method": {"name": "r²SCAN", "program": "dft", "known_error": "These runs use's own PAW data, which differ from the ground state's."}, "notes": ["The gradients are for atoms at rest. Vzz is the tensor's principal value of largest size. A coupling is the size of eQVzz/h, for the isotope's tabulated quadrupole moment Q (Stone, IAEA, INDC(NDS)-0833, 2021). A site's number counts its element's sites in the structure's order.", "Spin–orbit coupling is left out, which can move the gradients at and beside Au and In. In our tests it moved some heavy elements' by next to nothing, and Bi's in Bi₂Se₃ by over half.", "At Y1, Y2, Mg, Ag and In, a coarser mesh of k-points may change the gradient by up to a quarter, or by 0.04 × 10²¹ V/m² where it is small."], "caution": "Some of these results are doubtful; see the notes after them.", "structure": {"cell": {"a": 3.994, "b": 13.287, "c": 7.742}, "sites": [["Y", "2a", 0, 0, 0], ["Y", "4d", 0, 0.2051, 0.3719], ["Mg", "4e", 0.5, 0.125, 0.7066], ["Ag", "2a", 0, 0, 0.5902], ["Au", "4e", 0.5, 0.1699, 0.0745], ["In", "2b", 0.5, 0, 0.3303]], "relaxed_in": "r²SCAN", "starting_structure": "a calculated one from the Open Quantum Materials Database"}, "values": {"sites": {"Y1": {"Vzz_1e21_V_per_m2": 2.92, "asymmetry": 0.22}, "Y2": {"Vzz_1e21_V_per_m2": 4.11, "asymmetry": 0.68}, "Mg": {"Vzz_1e21_V_per_m2": -0.21, "asymmetry": 0.8, "isotope": "25Mg", "quadrupole_coupling_size_MHz": 1.03, "highest_NQR_line_MHz": 0.281}, "Ag": {"Vzz_1e21_V_per_m2": 3.22, "asymmetry": 0.61}, "Au": {"Vzz_1e21_V_per_m2": 20.7, "asymmetry": 0.17, "Vzz_axis": "along a", "isotope": "197Au", "quadrupole_coupling_size_MHz": 273, "highest_NQR_line_MHz": 137}, "In": {"Vzz_1e21_V_per_m2": -6.1, "asymmetry": 0.7, "isotope": "115In", "quadrupole_coupling_size_MHz": 114, "highest_NQR_line_MHz": 18.2}}}, "ground_state": {"method": "r²SCAN", "program": "dft", "energy_above_hull_meV_per_atom": 0, "magnetic_order": "none"}, "notes_on_the_results": {"notes": ["By Löwdin's projections in the DFT code, Au's d orbitals hold 9.60 electrons, and dxy + dx²−y² − (dxz + dyz)/2 − dz² is +0.01, with z along the axis of Vzz. These counts move charge from anions to cations, so they compare only between sites with like neighbours, and to about 0.03 electron. A positive imbalance makes Vzz more positive, but uneven p orbitals, which aren't counted, often outweigh it.", "The gradient at Au is less sure than the known error says. Those of linear gold(I) were 11 to 38% too small, and those of square-planar gold(III) up to 1.9 mm/s off, most of all where the measured one is near zero.", "Where the asymmetry is near 1, Vzz's sign and axis say little."]}, "run_times": {"this_property": ["r²SCAN single point with electric field gradients (9 atoms, 1,920 k-points): 4.5 min on 4 vCPUs (Intel Xeon).", "r²SCAN single point with electric field gradients on a coarser k-mesh as a check (9 atoms, 960 k-points): 2.1 min on 4 vCPUs (Intel Xeon).", "r²SCAN single point (9 atoms, 480 k-points): 56 s on 4 vCPUs (AMD EPYC).", "Together these used 30 vCPU-minutes."]}}